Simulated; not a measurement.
{"formula": "Mg2CoGa3", "space_group": "P6_3/mmc", "property": "magnetocrystalline anisotropy and orbital moments", "method": {"name": "r²SCAN with spin–orbit coupling, in the projected form, by second variation, summed by tetrahedra", "program": "dft", "known_error": "On 20 ferromagnetic metals in our tests, given their measured structures and orders, it had the measured easy direction for 16 and the anisotropy constant within a factor of two for 10, but another order can reverse its sign. r²SCAN has no unique form for spins that can tilt. On 60 random magnets with small cells, in the DFT code but with smearing, older PAW data and coarser k-meshes, the spin–orbit part in its multicollinear form, which we trust less, differed from the projected form's by a median of 21%, and had the other sign for 6. In the projected form, second variation came within 10% of self-consistent runs for 56 of the 58 of those that had both."}, "notes": ["The anisotropy is for 0 K, and includes the dipolar energy. We haven't tested the orbital moments against measurements.", "The remaining notes are on the crystal's structure and ground state.", "r²SCAN puts the magnetic metals Cr, Fe and Co too low in energy beside many of their compounds, so one that has been made can seem unstable, most of all where that element is among its competing phases."], "caution": "The crystal's structure or ground state is in some doubt; see the notes after the results.", "values": {"anisotropy_constant_MJ_per_m3": 0.65, "anisotropy_energy_meV_per_magnetic_atom": 0.38, "easy_axis": "c", "direction_is_clear_of_the_k_point_error": true, "orbital_moments_μB": {"spins along c": {"Co": 0.063}, "spins along a": {"Co": 0.027}}}, "structure": {"cell": {"a": 5.181, "c": 8.095}, "sites": [["Mg", "4f", "1/3", "2/3", 0.0519], ["Co", "2a", 0, 0, 0], ["Ga", "6h", 0.836, 0.672, 0.25]], "relaxed_in": "r²SCAN", "starting_structure": "a calculated one from the Alexandria database"}, "ground_state": {"method": "r²SCAN", "program": "dft", "energy_above_hull_meV_per_atom": 40, "magnetic_order": "ferromagnetic"}, "notes_on_the_results": {"notes": ["Spin–orbit coupling is added to the collinear state by second variation. In r²SCAN the spin moments within atomic spheres are Co 0.40 μB.", "The easy axis is c. Spins at right angles to it, along a, cost 0.381 meV per magnetic atom more, so K = 0.65 MJ/m³, to within about 0.15 from the k-points and how they are summed.", "In meV per magnetic atom, the energy along a less that along c is made of +0.206 from spin–orbit coupling in second variation with smearing, +0.174 from removing the smearing and +0.000 from the dipolar fields between the atoms (without a sample's shape). Half the change in each element's spin–orbit energy is Mg +0.000, Co +0.181, Ga +0.007. That splits what two elements cause together equally between them, and would add up to the first part if second order were exact. The shares leave out what removing the smearing adds, so they are at best a rough guide to which element causes the anisotropy.", "Orbital moments are means over a site's atoms, projected on orthogonalised (Löwdin) atomic orbitals, in second variation, and positive where parallel to the atom's spin.", "The dipolar part is summed over the spin density of the run without spin–orbit coupling. It leaves out each atom's field on itself, taking an atom to be all the points that lie nearest to it.", "In its projected form, r²SCAN sees the spin density only along the direction that is being tested, so a tilt of the spins away from that direction has no exchange field.", "The moments in this calculation differ from the ground state's by up to 0.11 μB, so it may be in another electronic state, with another anisotropy.", "The finest k-mesh has 6,615 points. The directions' energies are summed on it by tetrahedra, which have no smearing but converge more slowly with the k-mesh. The density, the spin and orbital moments and the elements' shares have a Gaussian smearing of 0.1 eV. The PAW data and the cutoff, of 561 eV, are the defaults of the DFT code.", "The remaining notes are on the crystal's structure and ground state.", "Another structure of this formula, one built by analogy with a form of Mg₂MnGa₃, in space group Cmcm, lies 13 meV per atom below the crystal.", "DFT often gives a metal weak moments that the real one lacks, so this one's may not be real."]}, "run_times": {"this_property": ["r²SCAN single point, 2 runs (12 atoms, 245 k-points, spin-polarised): 18 s each on 4 vCPUs (Intel Xeon).", "NumPy and SciPy, dipolar sum over the spin density: 7 s on 4 vCPUs (Intel Xeon).", "r²SCAN single point with force-theorem magnetic anisotropy, 4 runs (12 atoms, 245 k-points, spin-polarised): from 2.2 min (1,960-point k-mesh for the non-self-consistent bands) to 4.6 min (6,615-point k-mesh for the non-self-consistent bands) on 4 vCPUs (Intel Xeon), summing to 14 min.", "Together these used 57 vCPU-minutes."]}}